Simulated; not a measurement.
{"material": "amorphous Ta₀.₈Y₀.₂O₂.₃ on 4H-SiC", "family": "amorphous insulators on GaN and silicon carbide", "design": {"channel": "4H-SiC", "host": "Ta", "guest": "Y", "share": 0.2, "nitrogen": 0}, "what": "one periodic stack of amorphous Ta₀.₈Y₀.₂O₂.₃ and 4H-SiC(0001), with two interfaces", "formula": "Ta24Y6C120H24O81Si120", "method": "Quenched from the melt with the learned potential PET-MAD, and partly relaxed in r²SCAN with the channel's inner planes held. The barriers use this stack's line-up, HSE06 edges for the channel, and dielectric-dependent PBE0 edges for the vibrating glass. The channel is two mirrored halves, whose backs are capped with hydrogen and face each other across a gap.", "check_against_measurements": {"summary": "Barriers for holes were compared with 18 photoemission values from three groups, mostly of simple oxides on GaN. A change of insulator within one group's values was 0.63 eV off, against 1.03 eV for predicting no change, but among the metal oxides alone it was hardly better than predicting no change. Barriers for electrons failed the same check (1.6 eV off, no better than no change), and oxynitrides, the interface's own dipole and the other properties are unchecked.", "properties": {"barrier for holes": {"bar": "missed, with an error in a change of 0.63 eV, where 0.5 was allowed and predicting no change gives 1.03", "least_change_taken_as_resolved": "0.65 eV"}}, "failed": {"barrier for electrons": "an error in a change of 1.63 eV, against a bar of 0.50 and 1.60 for predicting no change"}}, "known_limit": "Against 12 measured cases on GaN and SiC, ten of this method's conduction edges were within about 0.8 eV, as often high as low. MgO's was about 3 eV too low, and that of an oxide of Al and Ti 1.5 eV too high. So a change in the barrier for electrons between insulators was no better than predicting none.", "caveats": ["By our own rule, a cell is partly crystallised if its cations' strongest Bragg peak is over half a perfect crystal's. Glassy ones have 0.15 to 0.4 of it, and some lie between.", "The hybrid's gaps of these glasses can miss those of real films by about 2 eV either way. Silica's is 9.9 eV against a measured 8.9 (Afanas'ev and Stesmans, 2000), and MgO's barriers on GaN are 2.3 eV for holes and 0.1 for electrons, against a measured 1.2 and 2.8 (Supardan and colleagues, 2019)."], "quench_ps": 13.8, "partly_crystallised": false, "strongest_bragg_peak_of_the_cations": 0.29, "barriers_ev": {"electrons": 0.621, "holes": 1.811}, "r2scan_gap_at_one_k_point_ev": 2.84, "largest_force_left_ev_angstrom": 0.075, "structure_from_learned_potential": {"lattice_angstrom": [[9.228, 5.328, 0.0], [-9.228, 5.328, 0.0], [0.0, 0.0, 46.924]], "sites_fractional": [["Si", 0.9974, 0.4962, 0.5859], ["Si", 0.165, 0.836, 0.584], ["Si", 0.9962, 0.9979, 0.585], ["Si", 0.1681, 0.3331, 0.5832], ["Si", 0.3314, 0.6685, 0.5828], ["Si", 0.3329, 0.1662, 0.5833], ["Si", 0.4972, 0.4994, 0.5835], ["Si", 0.6656, 0.8338, 0.5834], ["Si", 0.4975, 0.001, 0.5846], ["Si", 0.6673, 0.3364, 0.5832], ["Si", 0.8371, 0.6695, 0.5853], ["Si", 0.8313, 0.1641, 0.5845], ["C", 0.1632, 0.6666, 0.5716], ["C", 0.3322, 0.9995, 0.5703], ["C", 0.1645, 0.1641, 0.5713], ["C", 0.3324, 0.5018, 0.5697], ["C", 0.4988, 0.8351, 0.571], ["C", 0.4994, 0.3339, 0.5702], ["C", 0.6674, 0.6664, 0.5716], ["C", 0.8327, 1.0, 0.5704], ["C", 0.6661, 0.1673, 0.5711], ["C", 0.8341, 0.5018, 0.5714], ["C", 0.9993, 0.835, 0.5705], ["C", 0.9988, 0.3312, 0.5712], ["Si", 0.1655, 0.6664, 0.5307], ["Si", 0.3331, 0.9997, 0.5303], ["Si", 0.1658, 0.1657, 0.5306], ["Si", 0.3331, 0.5003, 0.53], ["Si", 0.4998, 0.8339, 0.5304], ["Si", 0.5, 0.3335, 0.5302], ["Si", 0.6672, 0.6666, 0.5308], ["Si", 0.8337, 0.0003, 0.5304], ["Si", 0.6666, 0.1667, 0.5306], ["Si", 0.8337, 0.5006, 0.5308], ["Si", 0.9997, 0.8338, 0.5305], ["Si", 0.9995, 0.3329, 0.5307], ["C", 0.1667, 0.5, 0.5171], ["C", 0.3333, 0.8333, 0.5171], ["C", 0.1667, 1.0, 0.5171], ["C", 0.3333, 0.3333, 0.5171], ["C", 0.5, 0.6667, 0.5171], ["C", 0.5, 0.1667, 0.5171], ["C", 0.6667, 0.5, 0.5171], ["C", 0.8333, 0.8333, 0.5171], ["C", 0.6667, 1.0, 0.5171], ["C", 0.8333, 0.3333, 0.5171], ["C", 0.0, 0.6667, 0.5171], ["C", 0.0, 0.1667, 0.5171], ["Si", 0.1667, 0.5, 0.4767], ["Si", 0.3333, 0.8333, 0.4767], ["Si", 0.1667, 1.0, 0.4767], ["Si", 0.3333, 0.3333, 0.4767], ["Si", 0.5, 0.6667, 0.4767], ["Si", 0.5, 0.1667, 0.4767], ["Si", 0.6667, 0.5, 0.4767], ["Si", 0.8333, 0.8333, 0.4767], ["Si", 0.6667, 1.0, 0.4767], ["Si", 0.8333, 0.3333, 0.4767], ["Si", 0.0, 0.6667, 0.4767], ["Si", 0.0, 0.1667, 0.4767], ["C", 0.1667, 0.6667, 0.4633], ["C", 0.3333, 0.0, 0.4633], ["C", 0.1667, 0.1667, 0.4633], ["C", 0.3333, 0.5, 0.4633], ["C", 0.5, 0.8333, 0.4633], ["C", 0.5, 0.3333, 0.4633], ["C", 0.6667, 0.6667, 0.4633], ["C", 0.8333, 0.0, 0.4633], ["C", 0.6667, 0.1667, 0.4633], ["C", 0.8333, 0.5, 0.4633], ["C", 0.0, 0.8333, 0.4633], ["C", 0.0, 0.3333, 0.4633], ["Si", 0.1667, 0.6667, 0.423], ["Si", 0.3333, 0.0, 0.423], ["Si", 0.1667, 0.1667, 0.423], ["Si", 0.3333, 0.5, 0.423], ["Si", 0.5, 0.8333, 0.423], ["Si", 0.5, 0.3333, 0.423], ["Si", 0.6667, 0.6667, 0.423], ["Si", 0.8333, 0.0, 0.423], ["Si", 0.6667, 0.1667, 0.423], ["Si", 0.8333, 0.5, 0.423], ["Si", 0.0, 0.8333, 0.423], ["Si", 0.0, 0.3333, 0.423], ["C", 1.0, 0.5, 0.4097], ["C", 0.1667, 0.8333, 0.4097], ["C", 0.0, 0.0, 0.4097], ["C", 0.1667, 0.3333, 0.4097], ["C", 0.3333, 0.6667, 0.4097], ["C", 0.3333, 0.1667, 0.4097], ["C", 0.5, 0.5, 0.4097], ["C", 0.6667, 0.8333, 0.4097], ["C", 0.5, 1.0, 0.4097], ["C", 0.6667, 0.3333, 0.4097], ["C", 0.8333, 0.6667, 0.4097], ["C", 0.8333, 0.1667, 0.4097], ["Si", 1.0, 0.5, 0.3694], ["Si", 0.1667, 0.8333, 0.3694], ["Si", 0.0, 0.0, 0.3694], ["Si", 0.1667, 0.3333, 0.3694], ["Si", 0.3333, 0.6667, 0.3694], ["Si", 0.3333, 0.1667, 0.3694], ["Si", 0.5, 0.5, 0.3694], ["Si", 0.6667, 0.8333, 0.3694], ["Si", 0.5, 1.0, 0.3694], ["Si", 0.6667, 0.3333, 0.3694], ["Si", 0.8333, 0.6667, 0.3694], ["Si", 0.8333, 0.1667, 0.3694], ["C", 0.1667, 0.6667, 0.3559], ["C", 0.3333, 0.0, 0.3559], ["C", 0.1667, 0.1667, 0.3559], ["C", 0.3333, 0.5, 0.3559], ["C", 0.5, 0.8333, 0.3559], ["C", 0.5, 0.3333, 0.3559], ["C", 0.6667, 0.6667, 0.3559], ["C", 0.8333, 0.0, 0.3559], ["C", 0.6667, 0.1667, 0.3559], ["C", 0.8333, 0.5, 0.3559], ["C", 0.0, 0.8333, 0.3559], ["C", 0.0, 0.3333, 0.3559], ["H", 0.1667, 0.6667, 0.3331], ["H", 0.3333, 0.0, 0.3331], ["H", 0.1667, 0.1667, 0.3331], ["H", 0.3333, 0.5, 0.3331], ["H", 0.5, 0.8333, 0.3331], ["H", 0.5, 0.3333, 0.3331], ["H", 0.6667, 0.6667, 0.3331], ["H", 0.8333, 0.0, 0.3331], ["H", 0.6667, 0.1667, 0.3331], ["H", 0.8333, 0.5, 0.3331], ["H", 0.0, 0.8333, 0.3331], ["H", 0.0, 0.3333, 0.3331], ["Si", 0.0012, 0.5032, 0.0006], ["Si", 0.1627, 0.8362, 0.9998], ["Si", 0.0021, 0.0049, 0.9998], ["Si", 0.165, 0.3374, 0.0005], ["Si", 0.3358, 0.6749, 0.0001], ["Si", 0.3309, 0.1728, 0.0002], ["Si", 0.5037, 0.5074, 0.0001], ["Si", 0.6647, 0.8365, 0.9997], ["Si", 0.5016, 0.0051, 0.0004], ["Si", 0.6644, 0.3345, 0.0003], ["Si", 0.8336, 0.6738, 0.0002], ["Si", 0.8325, 0.1742, 0.9992], ["C", 0.1671, 0.6713, 0.0132], ["C", 0.3326, 0.0039, 0.0123], ["C", 0.1654, 0.1714, 0.014], ["C", 0.3338, 0.5048, 0.0125], ["C", 0.5012, 0.839, 0.014], ["C", 0.4995, 0.3377, 0.0133], ["C", 0.6682, 0.6725, 0.014], ["C", 0.8333, 0.0049, 0.0119], ["C", 0.6663, 0.1699, 0.0141], ["C", 0.8328, 0.5043, 0.0124], ["C", 0.9991, 0.8376, 0.014], ["C", 0.9995, 0.3365, 0.014], ["Si", 0.1668, 0.6675, 0.0535], ["Si", 0.3332, 0.0006, 0.0532], ["Si", 0.1662, 0.1674, 0.0538], ["Si", 0.3334, 0.5008, 0.0533], ["Si", 0.5004, 0.8344, 0.0538], ["Si", 0.4999, 0.334, 0.0535], ["Si", 0.6672, 0.6679, 0.0538], ["Si", 0.8333, 0.0009, 0.0529], ["Si", 0.6667, 0.1669, 0.0538], ["Si", 0.8332, 0.5008, 0.0533], ["Si", 0.9996, 0.834, 0.0538], ["Si", 0.9998, 0.3334, 0.0538], ["C", 0.1667, 0.5, 0.067], ["C", 0.3333, 0.8333, 0.067], ["C", 0.1667, 1.0, 0.067], ["C", 0.3333, 0.3333, 0.067], ["C", 0.5, 0.6667, 0.067], ["C", 0.5, 0.1667, 0.067], ["C", 0.6667, 0.5, 0.067], ["C", 0.8333, 0.8333, 0.067], ["C", 0.6667, 1.0, 0.067], ["C", 0.8333, 0.3333, 0.067], ["C", 0.0, 0.6667, 0.067], ["C", 0.0, 0.1667, 0.067], ["Si", 0.1667, 0.5, 0.1073], ["Si", 0.3333, 0.8333, 0.1073], ["Si", 0.1667, 1.0, 0.1073], ["Si", 0.3333, 0.3333, 0.1073], ["Si", 0.5, 0.6667, 0.1073], ["Si", 0.5, 0.1667, 0.1073], ["Si", 0.6667, 0.5, 0.1073], ["Si", 0.8333, 0.8333, 0.1073], ["Si", 0.6667, 1.0, 0.1073], ["Si", 0.8333, 0.3333, 0.1073], ["Si", 0.0, 0.6667, 0.1073], ["Si", 0.0, 0.1667, 0.1073], ["C", 0.1667, 0.6667, 0.1208], ["C", 0.3333, 0.0, 0.1208], ["C", 0.1667, 0.1667, 0.1208], ["C", 0.3333, 0.5, 0.1208], ["C", 0.5, 0.8333, 0.1208], ["C", 0.5, 0.3333, 0.1208], ["C", 0.6667, 0.6667, 0.1208], ["C", 0.8333, 0.0, 0.1208], ["C", 0.6667, 0.1667, 0.1208], ["C", 0.8333, 0.5, 0.1208], ["C", 0.0, 0.8333, 0.1208], ["C", 0.0, 0.3333, 0.1208], ["Si", 0.1667, 0.6667, 0.161], ["Si", 0.3333, 0.0, 0.161], ["Si", 0.1667, 0.1667, 0.161], ["Si", 0.3333, 0.5, 0.161], ["Si", 0.5, 0.8333, 0.161], ["Si", 0.5, 0.3333, 0.161], ["Si", 0.6667, 0.6667, 0.161], ["Si", 0.8333, 0.0, 0.161], ["Si", 0.6667, 0.1667, 0.161], ["Si", 0.8333, 0.5, 0.161], ["Si", 0.0, 0.8333, 0.161], ["Si", 0.0, 0.3333, 0.161], ["C", 1.0, 0.5, 0.1743], ["C", 0.1667, 0.8333, 0.1743], ["C", 0.0, 0.0, 0.1743], ["C", 0.1667, 0.3333, 0.1743], ["C", 0.3333, 0.6667, 0.1743], ["C", 0.3333, 0.1667, 0.1743], ["C", 0.5, 0.5, 0.1743], ["C", 0.6667, 0.8333, 0.1743], ["C", 0.5, 1.0, 0.1743], ["C", 0.6667, 0.3333, 0.1743], ["C", 0.8333, 0.6667, 0.1743], ["C", 0.8333, 0.1667, 0.1743], ["Si", 1.0, 0.5, 0.2146], ["Si", 0.1667, 0.8333, 0.2146], ["Si", 0.0, 0.0, 0.2146], ["Si", 0.1667, 0.3333, 0.2146], ["Si", 0.3333, 0.6667, 0.2146], ["Si", 0.3333, 0.1667, 0.2146], ["Si", 0.5, 0.5, 0.2146], ["Si", 0.6667, 0.8333, 0.2146], ["Si", 0.5, 1.0, 0.2146], ["Si", 0.6667, 0.3333, 0.2146], ["Si", 0.8333, 0.6667, 0.2146], ["Si", 0.8333, 0.1667, 0.2146], ["C", 0.1667, 0.6667, 0.2281], ["C", 0.3333, 0.0, 0.2281], ["C", 0.1667, 0.1667, 0.2281], ["C", 0.3333, 0.5, 0.2281], ["C", 0.5, 0.8333, 0.2281], ["C", 0.5, 0.3333, 0.2281], ["C", 0.6667, 0.6667, 0.2281], ["C", 0.8333, 0.0, 0.2281], ["C", 0.6667, 0.1667, 0.2281], ["C", 0.8333, 0.5, 0.2281], ["C", 0.0, 0.8333, 0.2281], ["C", 0.0, 0.3333, 0.2281], ["H", 0.1667, 0.6667, 0.2509], ["H", 0.3333, 0.0, 0.2509], ["H", 0.1667, 0.1667, 0.2509], ["H", 0.3333, 0.5, 0.2509], ["H", 0.5, 0.8333, 0.2509], ["H", 0.5, 0.3333, 0.2509], ["H", 0.6667, 0.6667, 0.2509], ["H", 0.8333, 0.0, 0.2509], ["H", 0.6667, 0.1667, 0.2509], ["H", 0.8333, 0.5, 0.2509], ["H", 0.0, 0.8333, 0.2509], ["H", 0.0, 0.3333, 0.2509], ["O", 0.8629, 0.6861, 0.6199], ["O", 0.8301, 0.1963, 0.9647], ["Ta", 0.6523, 0.7095, 0.6856], ["O", 0.5442, 0.3754, 0.7185], ["Ta", 0.2139, 0.9828, 0.7141], ["O", 0.2247, 0.597, 0.777], ["Y", 0.2729, 0.1921, 0.77], ["O", 0.0198, 0.0081, 0.9651], ["O", 0.2336, 0.0836, 0.8156], ["Ta", 0.4782, 0.8363, 0.9368], ["Ta", 0.9014, 0.9844, 0.8006], ["Ta", 0.3299, 0.5148, 0.6391], ["O", 0.3458, 0.2249, 0.8643], ["O", 0.3483, 0.1677, 0.618], ["O", 0.029, 0.7997, 0.7201], ["O", 0.2703, 0.3711, 0.8167], ["O", 0.8142, 0.2113, 0.8614], ["Ta", 0.2952, 0.9494, 0.825], ["O", 0.2199, 0.1569, 0.7216], ["O", 0.5271, 0.5293, 0.9659], ["O", 0.6413, 0.0141, 0.9194], ["O", 0.3244, 0.6641, 0.8726], ["O", 0.8042, 0.5765, 0.7468], ["O", 0.6372, 0.5143, 0.9154], ["Y", 0.1457, 0.234, 0.6857], ["O", 0.454, 0.6729, 0.8229], ["O", 0.8535, 0.8406, 0.6644], ["O", 0.5148, 0.3547, 0.7741], ["O", 0.8142, 0.3919, 0.6965], ["O", 0.665, 0.381, 0.8673], ["O", 0.5291, 0.7096, 0.9162], ["O", 0.1565, 0.8463, 0.6191], ["O", 0.1372, 0.9761, 0.6741], ["O", 0.6487, 0.1759, 0.6676], ["Ta", 0.1696, 0.691, 0.8862], ["O", 0.5278, 0.609, 0.7731], ["O", 0.221, 0.9672, 0.7552], ["Ta", 0.5039, 0.69, 0.8614], ["O", 0.4793, 0.495, 0.6181], ["O", 0.8251, 0.1488, 0.6199], ["O", 0.3146, 0.1826, 0.9659], ["O", 0.0154, 0.1978, 0.922], ["O", 0.7467, 0.0125, 0.7947], ["O", 0.043, 0.5695, 0.7338], ["Ta", 0.8282, 0.3842, 0.8522], ["O", 0.4907, 0.0128, 0.6195], ["O", 0.9879, 0.4782, 0.62], ["Y", 0.0343, 0.7478, 0.768], ["O", 0.009, 0.4943, 0.9661], ["O", 0.3525, 0.7007, 0.9658], ["O", 0.6716, 0.8465, 0.618], ["O", 0.891, 0.8136, 0.7885], ["O", 0.9281, 0.3162, 0.7706], ["O", 0.0604, 0.3154, 0.717], ["O", 0.7916, 0.3694, 0.8145], ["O", 0.8349, 0.6928, 0.9647], ["O", 0.3287, 0.818, 0.9155], ["Ta", 0.0146, 0.8158, 0.647], ["O", 0.4809, 0.0383, 0.8113], ["O", 0.1392, 0.8318, 0.9654], ["Ta", 0.3511, 0.5419, 0.7912], ["O", 0.1815, 0.4385, 0.6664], ["O", 0.4466, 0.2391, 0.6718], ["Ta", 0.1903, 0.2153, 0.843], ["O", 0.6538, 0.314, 0.9659], ["Ta", 0.5089, 0.1814, 0.6401], ["Ta", 0.0126, 0.8415, 0.9365], ["O", 0.9819, 0.0405, 0.8391], ["Ta", 0.1872, 0.1916, 0.9375], ["Ta", 0.9095, 0.5928, 0.7067], ["O", 0.7532, 0.6042, 0.6895], ["O", 0.6762, 0.8611, 0.8659], ["Ta", 0.0096, 0.3693, 0.9366], ["O", 0.6085, 0.6762, 0.7233], ["O", 0.406, 0.0339, 0.7067], ["Ta", 0.6038, 0.5099, 0.7491], ["O", 0.8359, 0.8223, 0.9201], ["O", 0.0467, 0.1221, 0.7797], ["O", 0.6394, 0.1894, 0.7387], ["O", 0.125, 0.5159, 0.9125], ["O", 0.3378, 0.3245, 0.9157], ["O", 0.9798, 0.9845, 0.6207], ["O", 0.2437, 0.8645, 0.8624], ["Y", 0.8695, 0.0668, 0.8815], ["O", 0.1881, 0.3429, 0.618], ["O", 0.8318, 0.3198, 0.9177], ["Y", 0.9053, 0.3363, 0.6556], ["Ta", 0.5875, 0.2299, 0.7043], ["O", 0.1747, 0.7924, 0.8045], ["Ta", 0.6592, 0.6658, 0.9376], ["Y", 0.6923, 0.1799, 0.7845], ["O", 0.1533, 0.3312, 0.9649], ["Ta", 0.502, 0.3561, 0.8897], ["O", 0.5065, 0.5202, 0.8689], ["O", 0.0137, 0.6694, 0.6706], ["O", 0.3307, 0.6648, 0.6185], ["O", 0.6601, 0.3332, 0.6189], ["O", 0.6488, 0.8241, 0.9648], ["O", 0.9331, 0.1471, 0.6678], ["Ta", 0.6554, 0.1881, 0.9364], ["O", 0.1356, 0.0185, 0.9169], ["O", 0.0391, 0.725, 0.9107], ["O", 0.4747, 0.5827, 0.6691], ["O", 0.0092, 0.5543, 0.8623], ["Ta", 0.0853, 0.4223, 0.7494], ["O", 0.5302, 0.214, 0.9127], ["O", 0.6615, 0.8915, 0.6746], ["Ta", 0.8074, 0.9796, 0.6458], ["O", 0.1023, 0.2611, 0.8701], ["O", 0.2542, 0.391, 0.7608], ["O", 0.5141, 0.0088, 0.9648]]}, "structure_after_r2scan": {"lattice_angstrom": [[9.228, 5.328, 0.0], [-9.228, 5.328, 0.0], [0.0, 0.0, 46.924]], "sites_fractional": [["Si", 0.9976, 0.4933, 0.5857], ["Si", 0.1654, 0.8332, 0.5837], ["Si", 0.9964, 0.995, 0.5849], ["Si", 0.1683, 0.3315, 0.583], ["Si", 0.3318, 0.6659, 0.5829], ["Si", 0.3341, 0.1644, 0.5835], ["Si", 0.4975, 0.4967, 0.5831], ["Si", 0.6659, 0.8319, 0.5835], ["Si", 0.4975, 0.9981, 0.5841], ["Si", 0.667, 0.3338, 0.5831], ["Si", 0.8373, 0.6661, 0.585], ["Si", 0.8324, 0.1614, 0.5846], ["C", 0.1639, 0.6643, 0.5716], ["C", 0.3321, 0.9973, 0.5702], ["C", 0.1652, 0.1624, 0.5715], ["C", 0.3328, 0.5, 0.5695], ["C", 0.499, 0.8324, 0.5709], ["C", 0.4997, 0.332, 0.57], ["C", 0.6677, 0.6646, 0.5717], ["C", 0.8329, 0.9975, 0.5704], ["C", 0.6668, 0.1652, 0.5712], ["C", 0.8341, 0.4989, 0.5712], ["C", 0.9997, 0.8326, 0.5704], ["C", 0.9991, 0.3289, 0.571], ["Si", 0.1657, 0.6659, 0.5308], ["Si", 0.333, 0.9994, 0.5303], ["Si", 0.1659, 0.1652, 0.5307], ["Si", 0.3331, 0.5001, 0.5299], ["Si", 0.4997, 0.8334, 0.5304], ["Si", 0.5, 0.3331, 0.5301], ["Si", 0.6673, 0.6662, 0.5308], ["Si", 0.8337, 0.9998, 0.5304], ["Si", 0.6669, 0.1663, 0.5306], ["Si", 0.8336, 0.4999, 0.5307], ["Si", 0.9998, 0.8333, 0.5304], ["Si", 0.9995, 0.3323, 0.5307], ["C", 0.1667, 0.5, 0.5171], ["C", 0.3333, 0.8333, 0.5171], ["C", 0.1667, 1.0, 0.5171], ["C", 0.3333, 0.3333, 0.5171], ["C", 0.5, 0.6667, 0.5171], ["C", 0.5, 0.1667, 0.5171], ["C", 0.6667, 0.5, 0.5171], ["C", 0.8333, 0.8333, 0.5171], ["C", 0.6667, 1.0, 0.5171], ["C", 0.8333, 0.3333, 0.5171], ["C", 0.0, 0.6667, 0.5171], ["C", 0.0, 0.1667, 0.5171], ["Si", 0.1667, 0.5, 0.4767], ["Si", 0.3333, 0.8333, 0.4767], ["Si", 0.1667, 1.0, 0.4767], ["Si", 0.3333, 0.3333, 0.4767], ["Si", 0.5, 0.6667, 0.4767], ["Si", 0.5, 0.1667, 0.4767], ["Si", 0.6667, 0.5, 0.4767], ["Si", 0.8333, 0.8333, 0.4767], ["Si", 0.6667, 1.0, 0.4767], ["Si", 0.8333, 0.3333, 0.4767], ["Si", 0.0, 0.6667, 0.4767], ["Si", 0.0, 0.1667, 0.4767], ["C", 0.1667, 0.6667, 0.4633], ["C", 0.3333, 0.0, 0.4633], ["C", 0.1667, 0.1667, 0.4633], ["C", 0.3333, 0.5, 0.4633], ["C", 0.5, 0.8333, 0.4633], ["C", 0.5, 0.3333, 0.4633], ["C", 0.6667, 0.6667, 0.4633], ["C", 0.8333, 0.0, 0.4633], ["C", 0.6667, 0.1667, 0.4633], ["C", 0.8333, 0.5, 0.4633], ["C", 0.0, 0.8333, 0.4633], ["C", 0.0, 0.3333, 0.4633], ["Si", 0.1667, 0.6667, 0.423], ["Si", 0.3333, 0.0, 0.423], ["Si", 0.1667, 0.1667, 0.423], ["Si", 0.3333, 0.5, 0.423], ["Si", 0.5, 0.8333, 0.423], ["Si", 0.5, 0.3333, 0.423], ["Si", 0.6667, 0.6667, 0.423], ["Si", 0.8333, 0.0, 0.423], ["Si", 0.6667, 0.1667, 0.423], ["Si", 0.8333, 0.5, 0.423], ["Si", 0.0, 0.8333, 0.423], ["Si", 0.0, 0.3333, 0.423], ["C", 1.0, 0.5, 0.4097], ["C", 0.1667, 0.8333, 0.4097], ["C", 0.0, 0.0, 0.4097], ["C", 0.1667, 0.3333, 0.4097], ["C", 0.3333, 0.6667, 0.4097], ["C", 0.3333, 0.1667, 0.4097], ["C", 0.5, 0.5, 0.4097], ["C", 0.6667, 0.8333, 0.4097], ["C", 0.5, 1.0, 0.4097], ["C", 0.6667, 0.3333, 0.4097], ["C", 0.8333, 0.6667, 0.4097], ["C", 0.8333, 0.1667, 0.4097], ["Si", 1.0, 0.5, 0.3694], ["Si", 0.1667, 0.8333, 0.3694], ["Si", 0.0, 0.0, 0.3694], ["Si", 0.1667, 0.3333, 0.3694], ["Si", 0.3333, 0.6667, 0.3694], ["Si", 0.3333, 0.1667, 0.3694], ["Si", 0.5, 0.5, 0.3694], ["Si", 0.6667, 0.8333, 0.3694], ["Si", 0.5, 1.0, 0.3694], ["Si", 0.6667, 0.3333, 0.3694], ["Si", 0.8333, 0.6667, 0.3694], ["Si", 0.8333, 0.1667, 0.3694], ["C", 0.1667, 0.6667, 0.3559], ["C", 0.3333, 0.0, 0.3559], ["C", 0.1667, 0.1667, 0.3559], ["C", 0.3333, 0.5, 0.3559], ["C", 0.5, 0.8333, 0.3559], ["C", 0.5, 0.3333, 0.3559], ["C", 0.6667, 0.6667, 0.3559], ["C", 0.8333, 0.0, 0.3559], ["C", 0.6667, 0.1667, 0.3559], ["C", 0.8333, 0.5, 0.3559], ["C", 0.0, 0.8333, 0.3559], ["C", 0.0, 0.3333, 0.3559], ["H", 0.1667, 0.6667, 0.3331], ["H", 0.3333, 0.0, 0.3331], ["H", 0.1667, 0.1667, 0.3331], ["H", 0.3333, 0.5, 0.3331], ["H", 0.5, 0.8333, 0.3331], ["H", 0.5, 0.3333, 0.3331], ["H", 0.6667, 0.6667, 0.3331], ["H", 0.8333, 0.0, 0.3331], ["H", 0.6667, 0.1667, 0.3331], ["H", 0.8333, 0.5, 0.3331], ["H", 0.0, 0.8333, 0.3331], ["H", 0.0, 0.3333, 0.3331], ["Si", 0.0016, 0.5002, 0.0005], ["Si", 0.1631, 0.8331, 0.9998], ["Si", 0.0025, 0.0017, 0.9996], ["Si", 0.1655, 0.3343, 0.0006], ["Si", 0.3358, 0.6714, 0.0001], ["Si", 0.3313, 0.1698, 0.0002], ["Si", 0.5039, 0.5039, 0.0001], ["Si", 0.6648, 0.8329, 0.9996], ["Si", 0.5015, 0.0014, 0.0005], ["Si", 0.6642, 0.3308, 0.0003], ["Si", 0.8341, 0.6703, 0.0002], ["Si", 0.8329, 0.1707, 0.9996], ["C", 0.1672, 0.6686, 0.0131], ["C", 0.3328, 0.0012, 0.0122], ["C", 0.1656, 0.1685, 0.0139], ["C", 0.3342, 0.5019, 0.0124], ["C", 0.5014, 0.8359, 0.0139], ["C", 0.4997, 0.3349, 0.0132], ["C", 0.6685, 0.6695, 0.0139], ["C", 0.8336, 0.0017, 0.0116], ["C", 0.6664, 0.1668, 0.0141], ["C", 0.833, 0.5012, 0.0122], ["C", 0.9993, 0.8348, 0.0138], ["C", 0.0001, 0.3338, 0.014], ["Si", 0.1668, 0.667, 0.0535], ["Si", 0.3332, 0.0, 0.0532], ["Si", 0.1661, 0.1668, 0.0538], ["Si", 0.3334, 0.5002, 0.0533], ["Si", 0.5005, 0.8339, 0.0538], ["Si", 0.4998, 0.3335, 0.0535], ["Si", 0.6672, 0.6674, 0.0538], ["Si", 0.8333, 0.0002, 0.0529], ["Si", 0.6666, 0.1663, 0.0538], ["Si", 0.8331, 0.5002, 0.0533], ["Si", 0.9996, 0.8335, 0.0537], ["Si", 0.9998, 0.3329, 0.0538], ["C", 0.1667, 0.5, 0.067], ["C", 0.3333, 0.8333, 0.067], ["C", 0.1667, 1.0, 0.067], ["C", 0.3333, 0.3333, 0.067], ["C", 0.5, 0.6667, 0.067], ["C", 0.5, 0.1667, 0.067], ["C", 0.6667, 0.5, 0.067], ["C", 0.8333, 0.8333, 0.067], ["C", 0.6667, 1.0, 0.067], ["C", 0.8333, 0.3333, 0.067], ["C", 0.0, 0.6667, 0.067], ["C", 0.0, 0.1667, 0.067], ["Si", 0.1667, 0.5, 0.1073], ["Si", 0.3333, 0.8333, 0.1073], ["Si", 0.1667, 1.0, 0.1073], ["Si", 0.3333, 0.3333, 0.1073], ["Si", 0.5, 0.6667, 0.1073], ["Si", 0.5, 0.1667, 0.1073], ["Si", 0.6667, 0.5, 0.1073], ["Si", 0.8333, 0.8333, 0.1073], ["Si", 0.6667, 1.0, 0.1073], ["Si", 0.8333, 0.3333, 0.1073], ["Si", 0.0, 0.6667, 0.1073], ["Si", 0.0, 0.1667, 0.1073], ["C", 0.1667, 0.6667, 0.1208], ["C", 0.3333, 0.0, 0.1208], ["C", 0.1667, 0.1667, 0.1208], ["C", 0.3333, 0.5, 0.1208], ["C", 0.5, 0.8333, 0.1208], ["C", 0.5, 0.3333, 0.1208], ["C", 0.6667, 0.6667, 0.1208], ["C", 0.8333, 0.0, 0.1208], ["C", 0.6667, 0.1667, 0.1208], ["C", 0.8333, 0.5, 0.1208], ["C", 0.0, 0.8333, 0.1208], ["C", 0.0, 0.3333, 0.1208], ["Si", 0.1667, 0.6667, 0.161], ["Si", 0.3333, 0.0, 0.161], ["Si", 0.1667, 0.1667, 0.161], ["Si", 0.3333, 0.5, 0.161], ["Si", 0.5, 0.8333, 0.161], ["Si", 0.5, 0.3333, 0.161], ["Si", 0.6667, 0.6667, 0.161], ["Si", 0.8333, 0.0, 0.161], ["Si", 0.6667, 0.1667, 0.161], ["Si", 0.8333, 0.5, 0.161], ["Si", 0.0, 0.8333, 0.161], ["Si", 0.0, 0.3333, 0.161], ["C", 1.0, 0.5, 0.1743], ["C", 0.1667, 0.8333, 0.1743], ["C", 0.0, 0.0, 0.1743], ["C", 0.1667, 0.3333, 0.1743], ["C", 0.3333, 0.6667, 0.1743], ["C", 0.3333, 0.1667, 0.1743], ["C", 0.5, 0.5, 0.1743], ["C", 0.6667, 0.8333, 0.1743], ["C", 0.5, 1.0, 0.1743], ["C", 0.6667, 0.3333, 0.1743], ["C", 0.8333, 0.6667, 0.1743], ["C", 0.8333, 0.1667, 0.1743], ["Si", 1.0, 0.5, 0.2146], ["Si", 0.1667, 0.8333, 0.2146], ["Si", 0.0, 0.0, 0.2146], ["Si", 0.1667, 0.3333, 0.2146], ["Si", 0.3333, 0.6667, 0.2146], ["Si", 0.3333, 0.1667, 0.2146], ["Si", 0.5, 0.5, 0.2146], ["Si", 0.6667, 0.8333, 0.2146], ["Si", 0.5, 1.0, 0.2146], ["Si", 0.6667, 0.3333, 0.2146], ["Si", 0.8333, 0.6667, 0.2146], ["Si", 0.8333, 0.1667, 0.2146], ["C", 0.1667, 0.6667, 0.2281], ["C", 0.3333, 0.0, 0.2281], ["C", 0.1667, 0.1667, 0.2281], ["C", 0.3333, 0.5, 0.2281], ["C", 0.5, 0.8333, 0.2281], ["C", 0.5, 0.3333, 0.2281], ["C", 0.6667, 0.6667, 0.2281], ["C", 0.8333, 0.0, 0.2281], ["C", 0.6667, 0.1667, 0.2281], ["C", 0.8333, 0.5, 0.2281], ["C", 0.0, 0.8333, 0.2281], ["C", 0.0, 0.3333, 0.2281], ["H", 0.1667, 0.6667, 0.2509], ["H", 0.3333, 0.0, 0.2509], ["H", 0.1667, 0.1667, 0.2509], ["H", 0.3333, 0.5, 0.2509], ["H", 0.5, 0.8333, 0.2509], ["H", 0.5, 0.3333, 0.2509], ["H", 0.6667, 0.6667, 0.2509], ["H", 0.8333, 0.0, 0.2509], ["H", 0.6667, 0.1667, 0.2509], ["H", 0.8333, 0.5, 0.2509], ["H", 0.0, 0.8333, 0.2509], ["H", 0.0, 0.3333, 0.2509], ["O", 0.8637, 0.6777, 0.6196], ["O", 0.8316, 0.1903, 0.9648], ["Ta", 0.6578, 0.6993, 0.6865], ["O", 0.5574, 0.359, 0.7183], ["Ta", 0.226, 0.9673, 0.7136], ["O", 0.2328, 0.5737, 0.7771], ["Y", 0.2853, 0.1742, 0.7699], ["O", 0.0212, 0.0035, 0.9647], ["O", 0.2472, 0.0626, 0.8148], ["Ta", 0.4807, 0.8281, 0.9372], ["Ta", 0.9163, 0.959, 0.8009], ["Ta", 0.3343, 0.5112, 0.6389], ["O", 0.3578, 0.2045, 0.8641], ["O", 0.3527, 0.1659, 0.6181], ["O", 0.0486, 0.7798, 0.7199], ["O", 0.2832, 0.3479, 0.8164], ["O", 0.8257, 0.1897, 0.8654], ["Ta", 0.3114, 0.9321, 0.8252], ["O", 0.2297, 0.1398, 0.7215], ["O", 0.5273, 0.5226, 0.9657], ["O", 0.6414, 0.0055, 0.9201], ["O", 0.3286, 0.6531, 0.873], ["O", 0.8157, 0.5608, 0.7468], ["O", 0.6403, 0.5058, 0.9155], ["Y", 0.159, 0.2183, 0.6849], ["O", 0.4562, 0.6524, 0.824], ["O", 0.8537, 0.8257, 0.6631], ["O", 0.5262, 0.3367, 0.7735], ["O", 0.8245, 0.3777, 0.6959], ["O", 0.6706, 0.3621, 0.8682], ["O", 0.5309, 0.7003, 0.9157], ["O", 0.1578, 0.84, 0.619], ["O", 0.1382, 0.9592, 0.6743], ["O", 0.6564, 0.1672, 0.6665], ["Ta", 0.1714, 0.6775, 0.8869], ["O", 0.5419, 0.5906, 0.7749], ["O", 0.2374, 0.9517, 0.7546], ["Ta", 0.5077, 0.6747, 0.8628], ["O", 0.4784, 0.4889, 0.6177], ["O", 0.8304, 0.1447, 0.6199], ["O", 0.3159, 0.1778, 0.9657], ["O", 0.0178, 0.1932, 0.9218], ["O", 0.7606, 0.9844, 0.794], ["O", 0.0508, 0.5458, 0.7338], ["Ta", 0.8342, 0.3582, 0.8547], ["O", 0.4911, 0.0061, 0.6191], ["O", 0.9895, 0.4744, 0.6197], ["Y", 0.0569, 0.7279, 0.7676], ["O", 0.009, 0.4896, 0.966], ["O", 0.3525, 0.693, 0.9657], ["O", 0.6717, 0.8439, 0.6182], ["O", 0.9126, 0.7934, 0.7878], ["O", 0.9388, 0.2917, 0.7704], ["O", 0.0756, 0.2965, 0.7172], ["O", 0.801, 0.3336, 0.8168], ["O", 0.8362, 0.6878, 0.9644], ["O", 0.3313, 0.8071, 0.9154], ["Ta", 0.0151, 0.7989, 0.6471], ["O", 0.4985, 0.02, 0.8122], ["O", 0.1412, 0.8277, 0.9652], ["Ta", 0.3623, 0.5224, 0.7921], ["O", 0.1902, 0.4275, 0.6671], ["O", 0.45, 0.224, 0.6724], ["Ta", 0.2021, 0.1912, 0.8426], ["O", 0.654, 0.3082, 0.9659], ["Ta", 0.513, 0.1743, 0.6397], ["Ta", 0.0143, 0.8354, 0.9366], ["O", 0.9939, 0.0119, 0.8395], ["Ta", 0.1889, 0.1864, 0.9376], ["Ta", 0.9156, 0.5758, 0.7071], ["O", 0.765, 0.5983, 0.6909], ["O", 0.6829, 0.8434, 0.8655], ["Ta", 0.0088, 0.3617, 0.9373], ["O", 0.6076, 0.6545, 0.7239], ["O", 0.4164, 0.0163, 0.7056], ["Ta", 0.6148, 0.4945, 0.7491], ["O", 0.837, 0.8163, 0.9195], ["O", 0.0604, 0.1036, 0.781], ["O", 0.651, 0.1694, 0.7381], ["O", 0.1282, 0.5073, 0.9132], ["O", 0.3397, 0.3126, 0.9148], ["O", 0.9791, 0.9782, 0.6204], ["O", 0.245, 0.8471, 0.8621], ["Y", 0.8839, 0.0407, 0.8826], ["O", 0.1873, 0.3429, 0.6178], ["O", 0.8322, 0.3167, 0.918], ["Y", 0.9221, 0.3302, 0.6549], ["Ta", 0.5984, 0.2125, 0.7041], ["O", 0.1987, 0.7769, 0.8037], ["Ta", 0.6607, 0.657, 0.9377], ["Y", 0.7054, 0.1527, 0.7847], ["O", 0.1537, 0.3255, 0.9648], ["Ta", 0.5083, 0.3429, 0.8902], ["O", 0.5096, 0.5037, 0.8688], ["O", 0.0158, 0.6526, 0.67], ["O", 0.3317, 0.66, 0.6187], ["O", 0.6591, 0.33, 0.6187], ["O", 0.649, 0.8171, 0.9645], ["O", 0.946, 0.1382, 0.6671], ["Ta", 0.6582, 0.1797, 0.9372], ["O", 0.133, 0.0124, 0.9164], ["O", 0.0445, 0.7222, 0.9103], ["O", 0.4849, 0.5773, 0.6686], ["O", 0.0126, 0.5344, 0.8635], ["Ta", 0.0968, 0.4015, 0.7496], ["O", 0.5294, 0.2012, 0.9136], ["O", 0.673, 0.8839, 0.6763], ["Ta", 0.8122, 0.9716, 0.6458], ["O", 0.1115, 0.2353, 0.8693], ["O", 0.27, 0.3745, 0.7605], ["O", 0.5147, 0.0018, 0.9649]]}, "definitions": "The barrier for holes is the channel's valence edge less the insulator's, and that for electrons is the insulator's conduction edge less the channel's. By our own rule, the glass's valence edge passes over one filled level for every 20 anions, which in oxides usually puts it 0.2 to 0.7 eV under the highest, and with nitrogen can put it further. Its conduction edge passes over up to as many empty levels that are spread over fewer than ten atoms.", "run_times": ["r²SCAN and HSE06 on the channel's crystal (8 atoms): 8 s on 16 vCPUs (Intel Xeon).", "melt, quench and vibrations of the glass with PET-MAD, 6 runs (99 atoms): 1,159 to 2,492 s each on 4 vCPUs (AMD EPYC, Intel Xeon).", "r²SCAN relaxation of the glass in the DFT code, 6 runs (99 atoms): 208 to 518 s each on 16 vCPUs (AMD EPYC, Intel Xeon).", "levels of the glass in the DFT code, once with HSE06 and twice with dielectric-dependent PBE0, 6 runs (99 atoms): 199 to 825 s each on 16 vCPUs (AMD EPYC, Intel Xeon).", "melt and quench of the insulator on the channel with PET-MAD, 10 runs (279 atoms): 1,349 to 1,879 s each on 16 vCPUs (AMD EPYC).", "r²SCAN relaxation of the stack in the DFT code, 10 runs (375 atoms): 204 to 418 s each on 16 vCPUs (AMD EPYC, Intel Xeon)."]}